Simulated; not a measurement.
{"formula": "YbAu3", "space_group": "Pmmn", "property": "optical response and colour of a metal", "method": {"name": "r²SCAN", "program": "dft", "known_error": "In our tests on 21 metals, its reflectance near 633 nm missed the measured one by 4 percentage points in the median, but by 19 to 28 in copper, TiN and AuAl₂, and in an earlier test by 38 in VN."}, "notes": ["The spectrum is that of independent particles, without local fields or spin–orbit coupling. The free electrons' damping isn't calculated, but taken as 0.1 eV. The transitions between bands are smeared by 0.1 eV, and their lifetimes, which would smooth peaks and dips, are left out.", "A reflectance is a flat surface's at normal incidence, and the colour is that of its mirror reflection in daylight. They and ε are means over polarisations. The film is free-standing and has that mean ε, and the sunlight is AM1.5G. The sphere is far smaller than the wavelength, and a value for a range is a mean over photon energy.", "r²SCAN puts the filled d bands of Au too high, so any transitions from them begin too low, in a true metal by some tenths of an eV. These are the figures of the magnetic order that is given, and can change much with that order. The plasma energy and colour can be far off if the moments are false. Correlation, which makes the electrons of a narrow f band heavier, is left out, so the real plasma energies are probably lower. r²SCAN misplaces the f levels of Yb, so the transitions from or to them are unreliable.", "The lowest plasmon is taken as the first energy at which ε₁ rises through zero with an ε₂ under 2, or under 5 if that zero is sharp.", "The remaining notes are on the crystal's structure and ground state.", "r²SCAN binds trivalent Yb too weakly, by about 0.6 eV for each Yb atom beyond its usual error, and divalent YbCl₂ by 0.4, in our tests against measurement. It also puts Yb's filled 4f levels too high, which narrows the gap of a compound of divalent Yb or closes it."], "caution": "The crystal's structure or ground state is in some doubt; see the notes after the results.", "structure": {"origin_choice": 2, "cell": {"a": 4.963, "b": 6.095, "c": 5.191}, "sites": [["Yb", "2a", 0.25, 0.25, 0.1598], ["Au", "2b", 0.25, 0.75, 0.177], ["Au", "4e", 0.25, -0.0041, 0.6659]], "relaxed_in": "r²SCAN", "starting_structure": "a measured one from the Crystallography Open Database"}, "values": {"unscreened_plasma_energy_of_free_electrons_eV": 3.72, "polarisation_of_plasmon_and_onset": "none, as they are those of the mean ε", "lowest_plasmon_eV": null, "interband_onset_eV": null, "reflectance_percent": {"450 nm": 51, "550 nm": 68, "633 nm": 70, "650 nm": 70}, "permittivity_at_633_nm": {"ε1": -13, "ε2": 14}, "interband_ε2": {"0.5 eV": 107, "0.75 eV": 55, "1 eV": 38, "1.25 eV": 25, "1.5 eV": 19, "2 eV": 13, "3 eV": 6.3, "5 eV": 5.8}, "plasmonic_quality_−ε1/ε2_at_633_nm": 0.9, "colour_CIELAB": {"L*": 86, "a*": -3, "b*": 14, "C*": 15}, "sunlight_absorbed_by_an_opaque_piece_percent": 30, "daylight_through_a_10_nm_film_percent": 36, "width_of_hyperbolic_range_eV": 0.0, "absorption_of_a_small_sphere_in_water_um2_per_um3": {"400 to 700 nm": 29, "700 to 1350 nm": 4.1}, "mean_interband_ε2_from_800_to_2500_nm": 43}, "ground_state": {"method": "r²SCAN", "program": "dft", "energy_above_hull_meV_per_atom": 0, "magnetic_order": "antiferromagnetic", "kind_of_order_is_decided_in_this_method": false}, "notes_on_the_results": {"notes": ["The DFT code found the electrons' ground state again for the spectrum, with its own PAW datasets, at the structure that an earlier build had relaxed. Its warning of lost_moment is only that some moments ended smaller than they began. We checked that they keep the ground state's order, and roughly its sizes. The spectrum's ε₁ includes, at each photon energy, the part from the empty bands above those that are summed, and from the atoms' cores where their datasets allow that.", "The free electrons' plasma energy is 3.72 eV (3.8 along a, 3.7 along b and 3.7 along c). The mean ε₁ first rises through zero at 3.47 eV, but with an ε₂ of 6.2 that is too damped to count as a plasmon. The mean ε has no plasmon up to 24 eV.", "The mean ε₂ of the transitions between bands is already over 1 at 0.3 eV, the lowest energy that is looked at, so no onset is given.", "At 633 nm, depending on the polarisation, it reflects 71% along a, 73% along b and 66% along c, a contrast of 8 points by the unrounded values.", "The absorption of a small sphere of it in water has no strong, clear peak between 0.5 and 5 eV, but rises to 68 μm² per μm³ by 5 eV. The sphere's plasmon needs ε₁ near −3.5 and a small ε₂.", "From 4.41 eV to 6.54 eV, ε₁ is negative for one polarisation and positive for another, and that is the widest of several such stretches. But to count as hyperbolic it has to be larger in size than ε₂ in both, and no such range is 0.05 eV wide. Within that stretch it comes nearest at 5.32 eV, where ε is 0.72 + 6.0i along a, 0.75 + 4.9i along b and −0.82 + 5.3i along c.", "The remaining notes are on the crystal's structure and ground state.", "Learned potentials relaxed some other structures of this formula and put them higher, and DFT didn't calculate them, so one may still be lower.", "The magnetic order is undecided, since the lowest states are too close to rank with confidence. DFT often gives a metal weak moments that the real one lacks, so this one's may not be real."]}, "run_times": {"this_property": ["r²SCAN single point with independent-particle optics (16 atoms, 288 k-points, 115 empty bands, k·p interpolation between 144 of the k-points, spin-polarised): 8.7 min on 16 vCPUs (Intel Xeon)."]}}